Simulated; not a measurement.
{"formula": "RbGeSbBr6", "space_group": "P312", "property": "refractive index and optical absorption", "method": {"name": "r²SCAN+rVV10 by independent particles, moved to HSE06's gap, without excitons, local fields, phonons or spin–orbit coupling", "program": "dft", "known_error": "In our tests on 54 crystals with direct gaps over 1.2 eV, it missed the refractive index measured below the gap by 3% on average, while Abbe numbers were about a quarter too high, and absorption near the edge was often only half the measured."}, "notes": ["If p, d or f levels of Sb form a band edge, spin–orbit coupling mixes them, which can brighten a weak or forbidden transition, though not one that parity forbids.", "The onsets share the error of HSE06's gap. In our tests on 31 oxides and halides of Zn, Cd, Ga, In, Ge, Sn or Sb, HSE06's gap was nearly always narrower than the measured one, by 0.55 eV on average.", "The remaining notes are on the crystal's structure and ground state.", "The gap of a halide in r²SCAN+rVV10 is typically 25 to 35% too narrow, by our tests.", "With spin–orbit coupling a gap in r²SCAN+rVV10 is usually too narrow, so it needn't be nearer the real one than the gap without."], "caution": "Some of these results are doubtful; see the notes after them.", "structure": {"cell": {"a": 7.227, "c": 7.264}, "sites": [["Rb", "1a", 0, 0, 0], ["Ge", "1d", "1/3", "2/3", 0.5], ["Sb", "1f", "2/3", "1/3", 0.5], ["Br", "6l", 0.001, 0.3766, 0.2718]], "relaxed_in": "r²SCAN+rVV10", "starting_structure": "a calculated one from the Alexandria database"}, "values": {"refractive_index_at_long_wavelengths": 2.12, "electronic_permittivity": 4.5, "refractive_index_at_589_nm": 2.25, "refractive_index_at_589_nm_by_polarisation": {"across c": 2.26, "along c": 2.22}, "birefringence_at_long_wavelengths": 0.028, "birefringence_at_589_nm": 0.043, "abbe_number": 11, "onset_of_direct_absorption_at_1_per_μm_eV": 3.57, "onset_above_band_gap_eV": 0.18, "onset_of_direct_absorption_at_10_per_μm_eV": 3.68, "direct_absorption_at_589_nm_per_μm": 0, "efficiency_of_an_ideal_solar_cell_0.5_μm_thick_by_direct_absorption_percent": 1.0}, "ground_state": {"method": "r²SCAN+rVV10", "program": "dft", "energy_above_hull_meV_per_atom": 50, "magnetic_order": "none"}, "notes_on_the_results": {"notes": ["Every transition is moved up by 0.50 eV, which makes the least direct gap 3.48 eV, as in HSE06. The band gap in HSE06 is 3.39 eV, and without phonons nothing is absorbed between the two.", "The transition across r²SCAN+rVV10's least direct gap, at A, is weak: its Kane energy 2|p|²/m is 0.24 eV, as a mean over polarisations (0.00 across c and 0.71 along c). The first transition at that point whose mean Kane energy is 1 eV or more lies 0.10 eV higher.", "The polarisations' onsets lie close together: their spread, from where one reaches 1 per μm to where all do, is 0.06 eV.", "Up to 10 eV, the mean ε₂, smoothed by 0.1 eV, has peaks of 7.1 at 4.2 eV, 8.4 at 5.4 eV and 1.3 at 7.8 eV.", "Spin–orbit coupling, which is left out, narrows the least direct gap by 0.16 eV, and may move the onsets by as much."]}, "run_times": {"this_property": ["HSE06 single point with band energies (9 atoms, 4×4×4 k-mesh, bands at 2 k-points): 42 s on 16 vCPUs (Intel Xeon).", "r²SCAN+rVV10 single point with independent-particle optics (9 atoms, 4×4×4 k-mesh, 96 bands, k·p interpolation between the k-points): 20 s on 4 vCPUs (AMD EPYC).", "r²SCAN+rVV10 single point with independent-particle optics (9 atoms, 4×4×4 k-mesh, 1 k-point for the optics, 23 empty bands): 36 s on 4 vCPUs (Intel Xeon).", "Together these used 15 vCPU-minutes."]}}